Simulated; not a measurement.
{"formula": "Sr3MnN3", "space_group": "P6_3/m", "property": "vacancy", "of": {"defect": "Mn vacancy", "charge": 0}, "method": {"name": "r²SCAN supercell, relaxed in a fixed cell", "program": "dft", "known_error": "In 25 pure metals the vacancy's energy was 0.3 eV from the measured one on average and up to 1.1 eV off; no alloy or metallic compound was checked, and of magnetic compounds only two oxides, whose O vacancies were 0.3 and 0.9 eV too high."}, "notes": ["The remaining notes are on the crystal's structure and ground state.", "r²SCAN can give a metal moments that are too large, or that the real one lacks, and can choose the wrong order."], "caution": "The crystal's structure or ground state is in some doubt; see the notes after the results.", "values": {"formation_energy_with_its_atom_put_in_its_element_eV": null, "element_as": null, "change_of_net_moment_muB": null}, "structure": {"cell": {"a": 7.633, "c": 5.274}, "sites": [["Sr", "6h", 0.3633, 0.0889, 0.25], ["Mn", "2c", "1/3", "2/3", 0.25], ["N", "6h", 0.1203, 0.6942, 0.25]], "relaxed_in": "r²SCAN", "starting_structure": "a calculated one from the Materials Project"}, "ground_state": {"method": "r²SCAN", "program": "dft", "energy_above_hull_meV_per_atom": 0, "magnetic_order": "ferromagnetic"}, "notes_on_the_results": {"notes": ["Its energy isn't settled. It changes the moments of atoms over 5.1 Å away by up to 0.5 μB, so the supercell has left the crystal's magnetic state. In a supercell of 56 atoms that repeats every 9.3 Å, the calculation gave 4.01 eV for the vacancy, against antiferromagnetic δ-Mn (space group Im-3m, lower in r²SCAN than its usual form). The vacancy is set against the supercell relaxed without it, which lies 0.03 eV above the undistorted crystal. The cell's net moment changed by −4.94 μB. A lone vacancy's energy in this crystal may be very different, so nothing here counts as a value. A learned potential (PET-OMat) gave DFT its first guess.", "The remaining notes are on the crystal's structure and ground state.", "Learned potentials relaxed some other structures of this formula and put them higher, and DFT didn't calculate them, so one may still be lower.", "Without a U, r²SCAN may turn an insulating nitride with moments into a metal: in our tests HSE06 opened a gap of over 0.3 eV in 12 of 40 such metals."]}, "run_times": {"this_property": ["The learned potential PET-OMat, relaxations of a supercell with a vacancy (55 atoms, 1 defect position): 48 s on 16 vCPUs (AMD EPYC).", "r²SCAN relaxation in a fixed cell, 3 runs (18 k-points, spin-polarised): from 3.5 min to 7.0 min (both of those: 55 atoms, 11 steps) on 16 vCPUs (Intel Xeon), summing to 15 min.", "r²SCAN single point, 2 runs (14 atoms, spin-polarised): 40 s (72 k-points) and 9.0 min (640 k-points) on 4 vCPUs (Intel Xeon).", "r²SCAN single point, 3 runs (spin-polarised): from 1.8 min (55 atoms, 18 k-points) to 27 min (56 atoms, 160 k-points) on 16 vCPUs (Intel Xeon), summing to 43 min.", "Together these used 16 vCPU-hours.", "Its runs, timed or not, include those on the perfect crystal, but not any shared ones behind its element's energy."]}}